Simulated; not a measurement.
{"formula": "Sr2TmSbO6", "space_group": "P2_1/c", "property": "infrared spectrum", "method": {"name": "r²SCAN, from the harmonic vibrations at Γ and the Born charges", "program": "our DFT code", "known_error": "In our tests of r²SCAN on 200 measured infrared and Raman lines of 41 crystals, half of the frequencies were within 1.6% and nine in ten within 7%, soft ones worst, but no intensity was compared with a measurement; none of those tests used our PAW files with 4f in the core."}, "notes": ["By symmetry, the optical modes are 12Ag + 12Bg, seen in Raman spectra alone; and 17Au + 16Bu, seen in infrared spectra alone.", "Only a few kinds of bond are examined in naming a mode's motion, so it may also stretch others.", "The lines are at their harmonic, transverse frequencies. Stability away from Γ wasn't calculated. Intensities are areas, averaged over directions and for a mole of the formula as it's written. A relative one has the largest as 100, and is null where symmetry forbids the line. Brackets give the direction of the field that is absorbed. Only the main shares of the kinetic energy are given.", "The values leave out spin–orbit coupling.", "The remaining notes are on the crystal's structure and ground state.", "Tm is calculated as trivalent, with its 4f electrons held in the core, so their moment and levels are left out. Its PAW file is pslibrary's, regenerated with an added f projector that was set by agreement with VASP.", "Tm's empty 4f level may really lie below the conduction band, and narrow the gap.", "The gap in r²SCAN is usually too narrow, unless a real 4f level lies inside it.", "The ground state's values with spin–orbit coupling are our DFT code's without it, plus the changes that VASP finds in r²SCAN, since our DFT code can't add it with our PAW files that hold 4f electrons in the core."], "caution": "Some of these results are doubtful; see the notes after them.", "structure": {"cell": {"a": 5.784, "b": 5.813, "c": 10.011, "beta": 125.12}, "sites": [["Sr", "4e", 0.2569, 0.0285, 0.7505], ["Tm", "2a", 0, 0, 0], ["Sb", "2d", 0.5, 0, 0.5], ["O", "4e", 0.1926, 0.016, 0.2626], ["O", "4e", 0.2664, 0.7059, 0.0363], ["O", "4e", 0.3343, 0.2286, 0.0377]], "relaxed_in": "r²SCAN", "starting_structure": "a calculated one from the Open Quantum Materials Database"}, "values": {"infrared_active_lines": 33, "strongest_line_cm-1": 350, "its_intensity_km_per_mol": 978, "total_intensity_km_per_mol": 7572, "highest_polar_longitudinal_frequency_cm-1": 726, "lines": [{"frequency_cm-1": 90, "symmetry": "Au (∥ b)", "relative_intensity": 0, "raman_active": false, "kinetic_energy": "Sr 46%, Tm 32%"}, {"frequency_cm-1": 93, "symmetry": "Ag", "relative_intensity": null, "raman_active": true, "kinetic_energy": "Sr 75%, O 25%"}, {"frequency_cm-1": 93, "symmetry": "Bu (⊥ b)", "relative_intensity": 1, "raman_active": false, "kinetic_energy": "Sr 48%, Tm 46%"}, {"frequency_cm-1": 104, "symmetry": "Au (∥ b)", "relative_intensity": 4, "raman_active": false, "kinetic_energy": "Sr 72%, Tm 21%"}, {"frequency_cm-1": 112, "symmetry": "Ag", "relative_intensity": null, "raman_active": true, "kinetic_energy": "Sr 55%, O 45%"}, {"frequency_cm-1": 113, "symmetry": "Bg", "relative_intensity": null, "raman_active": true, "kinetic_energy": "Sr 92%"}, {"frequency_cm-1": 114, "symmetry": "Bu (⊥ b)", "relative_intensity": 6, "raman_active": false, "kinetic_energy": "Sb 35%, Sr 32%, O 21%"}, {"frequency_cm-1": 122, "symmetry": "Au (∥ b)", "relative_intensity": 6, "raman_active": false, "kinetic_energy": "Sr 52%, Sb 23%"}, {"frequency_cm-1": 130, "symmetry": "Bg", "relative_intensity": null, "raman_active": true, "kinetic_energy": "O 52%, Sr 48%"}, {"frequency_cm-1": 130, "symmetry": "Ag", "relative_intensity": null, "raman_active": true, "kinetic_energy": "Sr 96%"}, {"frequency_cm-1": 131, "symmetry": "Au (∥ b)", "relative_intensity": 0, "raman_active": false, "kinetic_energy": "Tm 77%, Sb 18%"}, {"frequency_cm-1": 134, "symmetry": "Bg", "relative_intensity": null, "raman_active": true, "kinetic_energy": "O 84%, Sr 16%"}, {"frequency_cm-1": 134, "symmetry": "Bu (⊥ b)", "relative_intensity": 19, "raman_active": false, "kinetic_energy": "Sr 64%, Tm 18%"}, {"frequency_cm-1": 139, "symmetry": "Au (∥ b)", "relative_intensity": 16, "raman_active": false, "kinetic_energy": "Sr 63%"}, {"frequency_cm-1": 145, "symmetry": "Bg", "relative_intensity": null, "raman_active": true, "kinetic_energy": "Sr 52%, O 48%"}, {"frequency_cm-1": 147, "symmetry": "Bu (⊥ b)", "relative_intensity": 13, "raman_active": false, "kinetic_energy": "Sr 63%, Tm 19%"}, {"frequency_cm-1": 159, "symmetry": "Bg", "relative_intensity": null, "raman_active": true, "kinetic_energy": "Sr 81%, O 19%"}, {"frequency_cm-1": 168, "symmetry": "Ag", "relative_intensity": null, "raman_active": true, "kinetic_energy": "Sr 65%, O 35%"}, {"frequency_cm-1": 187, "symmetry": "Au (∥ b)", "relative_intensity": 16, "raman_active": false, "kinetic_energy": "Sb 42%, O 30%, Tm 26%"}, {"frequency_cm-1": 194, "symmetry": "Bu (⊥ b)", "relative_intensity": 16, "raman_active": false, "kinetic_energy": "Tm 46%, O 32%"}, {"frequency_cm-1": 196, "symmetry": "Bu (⊥ b)", "relative_intensity": 46, "raman_active": false, "kinetic_energy": "Tm 47%, O 30%, Sb 23%"}, {"frequency_cm-1": 200, "symmetry": "Au (∥ b)", "relative_intensity": 30, "raman_active": false, "kinetic_energy": "Tm 44%, O 30%, Sb 26%"}, {"frequency_cm-1": 200, "symmetry": "Bu (⊥ b)", "relative_intensity": 41, "raman_active": false, "kinetic_energy": "Tm 38%, O 34%, Sb 18%"}, {"frequency_cm-1": 215, "symmetry": "Au (∥ b)", "relative_intensity": 1, "raman_active": false, "kinetic_energy": "O 40%, Tm 27%, Sr 20%"}, {"frequency_cm-1": 221, "symmetry": "Ag", "relative_intensity": null, "raman_active": true, "kinetic_energy": "O 96%"}, {"frequency_cm-1": 240, "symmetry": "Ag", "relative_intensity": null, "raman_active": true, "kinetic_energy": "O 96%"}, {"frequency_cm-1": 254, "symmetry": "Au (∥ b)", "relative_intensity": 0, "raman_active": false, "kinetic_energy": "O 91%"}, {"frequency_cm-1": 256, "symmetry": "Au (∥ b)", "relative_intensity": 1, "raman_active": false, "kinetic_energy": "O 81%"}, {"frequency_cm-1": 269, "symmetry": "Bg", "relative_intensity": null, "raman_active": true, "kinetic_energy": "O 92%"}, {"frequency_cm-1": 273, "symmetry": "Bu (⊥ b)", "relative_intensity": 3, "raman_active": false, "kinetic_energy": "O 85%"}, {"frequency_cm-1": 278, "symmetry": "Bu (⊥ b)", "relative_intensity": 3, "raman_active": false, "kinetic_energy": "O 86%"}, {"frequency_cm-1": 306, "symmetry": "Au (∥ b)", "relative_intensity": 14, "raman_active": false, "kinetic_energy": "O 90%"}, {"frequency_cm-1": 324, "symmetry": "Bu (⊥ b)", "relative_intensity": 5, "raman_active": false, "kinetic_energy": "O 81%, Sb 17%"}, {"frequency_cm-1": 330, "symmetry": "Au (∥ b)", "relative_intensity": 70, "raman_active": false, "kinetic_energy": "O 49%, Sb 48%"}, {"frequency_cm-1": 337, "symmetry": "Ag", "relative_intensity": null, "raman_active": true, "kinetic_energy": "O 99%"}, {"frequency_cm-1": 341, "symmetry": "Bu (⊥ b)", "relative_intensity": 81, "raman_active": false, "kinetic_energy": "O 62%, Sb 35%"}, {"frequency_cm-1": 350, "symmetry": "Bu (⊥ b)", "relative_intensity": 100, "raman_active": false, "kinetic_energy": "O 64%, Sb 34%"}, {"frequency_cm-1": 365, "symmetry": "Bg", "relative_intensity": null, "raman_active": true, "kinetic_energy": "O 99%"}, {"frequency_cm-1": 373, "symmetry": "Bu (⊥ b)", "relative_intensity": 2, "raman_active": false, "kinetic_energy": "O 66%, Sb 26%"}, {"frequency_cm-1": 388, "symmetry": "Au (∥ b)", "relative_intensity": 0, "raman_active": false, "kinetic_energy": "O 71%, Sb 24%"}, {"frequency_cm-1": 396, "symmetry": "Bg", "relative_intensity": null, "raman_active": true, "kinetic_energy": "O 99%"}, {"frequency_cm-1": 407, "symmetry": "Ag", "relative_intensity": null, "raman_active": true, "kinetic_energy": "O 100%"}, {"frequency_cm-1": 413, "symmetry": "Ag", "relative_intensity": null, "raman_active": true, "kinetic_energy": "O 100%"}, {"frequency_cm-1": 440, "symmetry": "Bg", "relative_intensity": null, "raman_active": true, "kinetic_energy": "O 100%"}, {"frequency_cm-1": 458, "symmetry": "Au (∥ b)", "relative_intensity": 2, "raman_active": false, "kinetic_energy": "O 81%, Sb 15%"}, {"frequency_cm-1": 580, "symmetry": "Ag", "relative_intensity": null, "raman_active": true, "kinetic_energy": "O 100%", "motion": "stretches Sb–O"}, {"frequency_cm-1": 582, "symmetry": "Bg", "relative_intensity": null, "raman_active": true, "kinetic_energy": "O 100%", "motion": "stretches Sb–O"}, {"frequency_cm-1": 583, "symmetry": "Ag", "relative_intensity": null, "raman_active": true, "kinetic_energy": "O 100%", "motion": "stretches Sb–O"}, {"frequency_cm-1": 610, "symmetry": "Bu (⊥ b)", "relative_intensity": 5, "raman_active": false, "kinetic_energy": "O 94%", "motion": "stretches Sb–O"}, {"frequency_cm-1": 610, "symmetry": "Au (∥ b)", "relative_intensity": 6, "raman_active": false, "kinetic_energy": "O 93%", "motion": "stretches Sb–O"}, {"frequency_cm-1": 614, "symmetry": "Au (∥ b)", "relative_intensity": 85, "raman_active": false, "kinetic_energy": "O 94%", "motion": "stretches Sb–O"}, {"frequency_cm-1": 619, "symmetry": "Bu (⊥ b)", "relative_intensity": 90, "raman_active": false, "kinetic_energy": "O 94%", "motion": "stretches Sb–O"}, {"frequency_cm-1": 621, "symmetry": "Au (∥ b)", "relative_intensity": 6, "raman_active": false, "kinetic_energy": "O 94%", "motion": "stretches Sb–O"}, {"frequency_cm-1": 625, "symmetry": "Bu (⊥ b)", "relative_intensity": 86, "raman_active": false, "kinetic_energy": "O 95%", "motion": "stretches Sb–O"}, {"frequency_cm-1": 712, "symmetry": "Bg", "relative_intensity": null, "raman_active": true, "kinetic_energy": "O 99%", "motion": "stretches Sb–O"}, {"frequency_cm-1": 744, "symmetry": "Bg", "relative_intensity": null, "raman_active": true, "kinetic_energy": "O 100%", "motion": "stretches Sb–O"}, {"frequency_cm-1": 759, "symmetry": "Ag", "relative_intensity": null, "raman_active": true, "kinetic_energy": "O 100%", "motion": "stretches Sb–O"}]}, "ground_state": {"method": "r²SCAN", "program": "our DFT code", "energy_above_hull_meV_per_atom": 0, "magnetic_order_without_4f_moments": "none"}, "notes_on_the_results": {"notes": ["The second strongest line, at 619 cm⁻¹, is 90% as strong as the strongest, so a small error could make them change places.", "The Born charges, as means over directions and each element's atoms, are 2.48 for Sr, 4.08 for Tm, 4.80 for Sb and −2.31 for O. A line's dipole needn't follow from the mean Born charges, since their principal values run from −3.24 to −1.76 for O.", "The remaining notes are on the crystal's structure and ground state.", "Learned potentials relaxed some other structures of this formula and put them higher, and DFT didn't calculate them, so one may still be lower."]}, "run_times": {"this_property": ["Our DFT code, r²SCAN DFPT Γ-point phonons, permittivity and Born charges with their ground state (20 atoms, 36 k-points, 144-point k-mesh for the field's response in a reduced basis): 7.7 min on 16 vCPUs (AMD EPYC)."]}}